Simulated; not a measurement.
{"formula": "Ce4CBr2Cl3", "space_group": "C2/m", "property": "magnetic ground state among collinear orders", "method": {"name": "r²SCAN+U (U = 1 eV on Ce)", "program": "dft", "known_error": "On oxides and halides of Ce and uranium we have tested it on only two measured magnets, which are too few to give its error."}, "notes": ["The moments are spins alone, and a site's is that within a sphere whose radius is about 0.4 of its atom's shortest bond.", "A label such as Ce1 counts that element's sites, in the structure's order."], "caution": "Some of these results are doubtful; see the notes after them.", "values": {"magnetic_order": "ferrimagnetic", "kind_of_order_is_decided_in_this_method": false, "net_moment_μB_per_formula_unit": 0.59, "magnetisation_T": 0.025, "site_moments_μB": {"Ce1": 1.05, "Ce2": -0.95}, "spin_polarisation_at_fermi_level_percent": -19, "list_of_orders": [{"order": "spins opposed in none of the Ce2–Ce2 pairs at 3.54 Å, all of the Ce1–Ce2 pairs at 3.68 Å, all of the Ce1–Ce1 pairs at 4.81 Å, none of the Ce2–Ce2 pairs at 6.07 Å and none of the Ce1–Ce2 pairs at 6.30 Å", "energy_meV_per_magnetic_atom": -23}, {"order": "the ground state's order (spins opposed in none of the Ce2–Ce2 pairs at 3.54 Å, all of the Ce1–Ce2 pairs at 3.68 Å, none of the Ce1–Ce1 pairs at 4.81 Å, none of the Ce2–Ce2 pairs at 6.07 Å and all of the Ce1–Ce2 pairs at 6.30 Å)", "energy_meV_per_magnetic_atom": -23}, {"order": "spins opposed in all of the Ce2–Ce2 pairs at 3.54 Å, half of the Ce1–Ce2 pairs at 3.68 Å, none of the Ce1–Ce1 pairs at 4.81 Å, all of the Ce2–Ce2 pairs at 6.07 Å and half of the Ce1–Ce2 pairs at 6.30 Å", "energy_meV_per_magnetic_atom": -16.2}, {"order": "spins opposed in all of the Ce2–Ce2 pairs at 3.54 Å, half of the Ce1–Ce2 pairs at 3.68 Å, all of the Ce1–Ce1 pairs at 4.81 Å, all of the Ce2–Ce2 pairs at 6.07 Å and all of the Ce1–Ce2 pairs at 6.30 Å", "energy_meV_per_magnetic_atom": -15.0}, {"order": "parallel spins", "energy_meV_per_magnetic_atom": 0}]}, "structure": {"cell": {"a": 18.254, "b": 3.909, "c": 8.172, "beta": 104.63}, "sites": [["Ce", "4i", 0.1448, 0, 0.0852], ["Ce", "4i", 0.5003, 0, 0.7841], ["C", "2a", 0, 0, 0], ["Br", "4i", 0.3285, 0, 0.1826], ["Cl", "2c", 0, 0, 0.5], ["Cl", "4i", 0.3393, 0, 0.6524]], "relaxed_in": "r²SCAN+U (U = 1 eV on Ce)", "starting_structure": "a calculated one from the Open Quantum Materials Database"}, "ground_state": {"method": "r²SCAN+U", "program": "dft", "energy_above_hull_meV_per_atom": 0}, "notes_on_the_results": {"notes": ["By their coarse meshes of k-points, the list's energies can be several meV off.", "The polarisation is averaged over about 0.1 eV, and is negative since it favours the minority spin.", "The lowest calculated mixture of competing phases rests on the fitted energy of Ce, with which that metal's compounds are usually off by 0.1 eV for each of its atoms, and seldom by over 0.3. Alloys and other metal-rich compounds of Ce are left out in r²SCAN+U, and one of them might lower the mixture.", "The magnetic order is undecided, since the lowest states are too close to rank with confidence. One of them has opposed spins and no net moment, and the values are for another. Spins are parallel out to 3.53 Å, and opposed in all of the Ce1–Ce2 pairs at 3.66 Å and in all at 3.68 Å. The pairs that Br or Cl bridges at over 140° are Ce–Cl–Ce at 6.07 Å (180°), all parallel; and Ce–Br–Ce at 6.29 Å (171°), all opposed.", "No state is clearly lower than this one, of those found from 27 collinear starts. The list's distances and energies, per Ce, are from rougher runs with fewer k-points, on the structure relaxed from parallel spins. With the two compared states relaxed and with the full k-points, this state lies 22 meV per Ce below parallel spins. The list leaves out further states, from −14.9 up.", "The electrons with a U may settle in several states, and this is the lowest that a search found in this cell. The moment on Ce is the spin alone, without the orbital moment, which opposes the spin and is usually larger. A run that starts from free atoms' orbitals, with high parallel spins, ends instead in another metallic state. That lies 5 meV per atom above the lowest state that a search of the orbitals finds, with both on a starting guess that a learned potential had relaxed and DFT hadn't.", "The crystal comes out as a metal with its U, which suits insulators: a U favours moments, and an order of charges or orbitals that would open a gap can be missed."]}}